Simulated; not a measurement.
{"material": "amorphous Si₅₂B₃₄P₁₄ oxide", "family": "silicate glasses and oxynitrides", "design": {"base": "Si", "second": "P", "second_percent": 14, "third": "B", "third_percent": 34, "fourth": null, "fourth_percent": 0, "nitrogen": 0}, "nominal_atomic_percent": {"B": 11.72, "O": 65.52, "P": 4.83, "Si": 17.93}, "method": "The learned potential PET-MAD-S 1.6 cooled 6 melts of about 97 atoms (starting temperature 3800 to 4500 K) at 100 to 120 K/ps, with its pressure corrected to DFT's, to 45% of their starting temperature, and then to 300 K in a few ps. r²SCAN+rVV10 then relaxed each glass's atoms and volume at 0 K. Springs kept the hot anions from pairing. So fast a quench leaves more disorder than a real glass has, and the composition may really crystallise or unmix. VASP then calculated the cells in r²SCAN+rVV10 at one k-point, without spin. A cell counts as relaxed if no force is over 0.15 eV/Å. A learned potential proposes how the ions follow a strain or a field, and directions in which it slides are pinned. That can leave one cell's modulus a fifth too high. The moduli are Voigt's averages, an upper bound. Neighbours are counted within 1.32 times the cation's usual distance to its three nearest anions, and their means are over the cations. The mean bond length averages each kind of bond's median. The formation energy is from the elements' crystals and molecules, whose runs had their own cutoff and k-meshes, with no correction. The electrons' responses are plain r²SCAN's. The spectrum is of independent electrons on a finer mesh, with the empty bands raised by HSE06's shift. Tauc's line is fitted where α is 30,000 to 200,000 per cm, and no gap is given where it ends well below the cells' lowest transitions. The index is at 633 nm, from ε∞ in a finite field, with that spectrum's dispersion.", "check_against_measurements": {"summary": "Against measurements on dense films and bulk glasses of oxides and oxynitrides, this method's mean error, and its root-mean-square error in a change, were: density 1% low and 5% (45 cases); Young's modulus 18% low and 21% (29 cases); index 1% high and 3% (34 cases); dielectric constant κ 3% low and 37% (76 cases); Tauc gap 13% low and 23% (31 cases, and 1 with no value). Over amorphous materials of all sorts, they were 1% high and 2% for 50 bond lengths, and 1% high and 13% for 53 coordination numbers. No formation energy or thermal conductivity was compared.", "properties": {"density": {"bar": "met", "least_change_taken_as_resolved": "12%"}, "Young's modulus": {"bar": "missed, with an error in a change of 21% (23% among films), against a bar of 11% and 64% for predicting no change", "least_change_taken_as_resolved": "26%"}, "refractive index": {"bar": "missed, with an error in a change of 4.1% among films, against a bar of 3.5% and 19% for predicting no change", "least_change_taken_as_resolved": "7%"}, "dielectric constant κ": {"bar": "missed, with an error in a change of 37% (45% among films), against a bar of 15% and 90% for predicting no change", "least_change_taken_as_resolved": "45%"}, "Tauc gap": {"bar": "missed, with an error in a change of 23%, against a bar of 9% and 39% for predicting no change", "least_change_taken_as_resolved": "26%"}, "mean bond length": {"bar": "missed, with an error in a change of 2.7% among films, against a bar of 2% and 22% for predicting no change", "least_change_taken_as_resolved": "4%"}, "mean coordination number": {"bar": "missed, with an error in a change of 13% (15% among films), against a bar of 10% and 69% for predicting no change", "least_change_taken_as_resolved": "17%"}}}, "density_g_per_cm3": {"mean": 2.206, "standard_error": 0.028, "cells": 6}, "youngs_modulus_gpa": {"mean": 47.014, "standard_error": 3.223, "cells": 6}, "refractive_index": {"mean": 1.477, "standard_error": 0.009, "cells": 4}, "static_dielectric_constant": {"mean": 3.874, "standard_error": 0.083, "cells": 4}, "tauc_gap_ev": {"mean": 8.006, "standard_error": 0.123, "cells": 4}, "mean_coordination": {"mean": 3.682, "standard_error": 0.009, "cells": 6}, "mean_bond_length_angstrom": {"mean": 1.541, "standard_error": 0.001, "cells": 6}, "formation_energy_ev_per_atom": {"mean": -2.72, "standard_error": 0.005, "cells": 6}, "reuss_lower_bound_on_youngs_modulus_gpa": 37.695, "neighbours": {"B": {"O": {"number": 3.029, "median_distance_angstrom": 1.368}}, "O": {"B": {"number": 0.539, "median_distance_angstrom": 1.368}, "P": {"number": 0.293, "median_distance_angstrom": 1.561}, "Si": {"number": 1.105, "median_distance_angstrom": 1.62}}, "P": {"O": {"number": 4.0, "median_distance_angstrom": 1.561}}, "Si": {"O": {"number": 4.019, "median_distance_angstrom": 1.62}}}, "spectrum": {"note": "Near and below the gap it includes the defect states that so fast a quench leaves.", "photon_energy_ev": [7.0, 7.5, 8.0, 8.5, 9.0, 9.5, 10.0, 10.5, 11.0], "epsilon_2": [0.006, 0.018, 0.031, 0.104, 0.269, 0.656, 1.221, 1.452, 1.774]}, "notes_on_the_results": {"remarks": ["HSE06's highest filled and lowest empty levels at Γ, which may be a defect's, lie 6.88, 6.77, 6.78, 6.89 eV apart in the cells. It puts the six levels on each side of the gap 1.13 eV further apart, on average, than r²SCAN does.", "Tauc's line is fitted to the cells' mean r²SCAN spectrum of independent electrons, raised by that much, where α is 30,000 to 200,000 cm⁻¹. α first reaches 10,000 cm⁻¹ at 8.15 eV and 100,000 cm⁻¹ at 9.20 eV.", "The cells' own indices are 1.470, 1.473, 1.503, 1.464, and those cells' mean density is 2.190 g/cm³."]}, "run_times": ["melt and quench on the learned potential PET-MAD-S 1.6 (with VASP's single points, to correct its pressure), 6 runs (96 to 99 atoms): 5,435 to 10,470 s each on 4 vCPUs (AMD EPYC, Intel Xeon).", "r²SCAN+rVV10 relaxation in VASP, 6 runs (96 to 99 atoms): 317 to 633 s each on 16 vCPUs (AMD EPYC, Intel Xeon).", "r²SCAN response to a field in VASP, 4 runs (96 to 99 atoms): 724 to 1,707 s each on 16 vCPUs (AMD EPYC, Intel Xeon).", "r²SCAN response to a field in VASP (again, by damped steps, as the Born charges had missed their sum rule), 3 runs (96 to 99 atoms): 1,009 to 2,431 s each on 16 vCPUs (AMD EPYC, Intel Xeon).", "r²SCAN+rVV10 force constants in VASP, 4 runs (96 to 99 atoms): 358 to 1,059 s each on 16 vCPUs (AMD EPYC, Intel Xeon).", "r²SCAN+rVV10 elastic constants in VASP, 6 runs (96 to 99 atoms): 577 to 1,020 s each on 16 vCPUs (AMD EPYC, Intel Xeon).", "HSE06 levels in VASP, 4 runs (96 to 99 atoms): 152 to 296 s each on 16 vCPUs (AMD EPYC).", "r²SCAN optical spectrum in VASP, 4 runs (96 to 99 atoms): 327 to 551 s each on 16 vCPUs (AMD EPYC, Intel Xeon)."]}